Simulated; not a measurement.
{"formula": "AgAsOS", "space_group": "P2_1", "property": "relaxed structure and formation energy", "method": {"name": "r²SCAN", "program": "dft", "known_error": "On compounds other than oxides and halides in our tests, it missed measured formation enthalpies by 0.06 eV per atom and volumes by 1.6% on average. Its competing phases and elements may have used one too. Put on one zero, their energies agreed within 0.13 meV per atom in nine of ten, but about one magnetic run in fifty ended in another state."}, "notes": ["The hull is built from a list of measured and predicted phases of these elements, in the same method. Most of those were relaxed by a learned potential and then loosely by DFT, which in a few left the potential's cell as it was.", "In our tests the cohesive energies of 22 transition metals missed by 0.4 eV per atom on average, and a compound carries its elements' errors in proportion.", "A label such as Ag1 counts that element's sites, in the structure's order.", "Our list of phases has no other structure of this formula, so none was compared.", "r²SCAN puts Cu's and Ag's filled d levels too high, so such a compound's gap is typically 0.6 to 1.1 eV too narrow, and can close."], "structure": {"cell": {"a": 6.328, "b": 4.58, "c": 11.564, "beta": 98.45}, "sites": [["Ag", "2a", 0.028, 0, 0.2024], ["Ag", "2a", 0.3717, 0.6631, 0.9495], ["As", "2a", 0.1645, 0.3381, 0.4767], ["As", "2a", 0.4237, 0.051, 0.7129], ["O", "2a", 0.0827, 0.9628, 0.4762], ["O", "2a", 0.3302, 0.3524, 0.6156], ["S", "2a", 0.1303, 0.9922, 0.8013], ["S", "2a", 0.3861, 0.8477, 0.1513]], "relaxed_in": "r²SCAN", "before_relaxation": {"source": "a calculated one from the Open Quantum Materials Database", "space_group": "P2_1", "cell": {"a": 6.416, "b": 4.542, "c": 11.216, "beta": 94.17}, "sites": [["Ag", "2a", 0.038, 0, 0.1952], ["Ag", "2a", 0.3552, 0.6662, 0.9585], ["As", "2a", 0.162, 0.2848, 0.4656], ["As", "2a", 0.4133, 0.0324, 0.7091], ["O", "2a", 0.0921, 0.8965, 0.4793], ["O", "2a", 0.3274, 0.3296, 0.6031], ["S", "2a", 0.1226, 0.9921, 0.8148], ["S", "2a", 0.4086, 0.8601, 0.1636]]}}, "values": {"formation_energy_eV_per_atom": -0.58, "energy_above_hull_meV_per_atom": 46, "cohesive_energy_eV_per_atom": 3.46, "band_gap_eV": 2.12, "gap_is_direct": false, "least_direct_gap_eV": 2.15, "density_g_per_cm3": 4.63, "volume_Å3_per_atom": 20.72, "magnetic_order": "none", "dimensions_of_bonding": 3, "is_polar": true, "nearest_neighbours_Å": {"As–O": 1.79, "As–S": 2.26, "Ag–S": 2.46}, "neighbours": {"Ag1": "3 S (1 at 2.46, 1 at 2.52 and 1 at 2.53 Å) and 1 Ag at 2.96 Å [AgS₃, with angles of 96, 129 and 133°]", "Ag2": "3 S (1 at 2.47, 1 at 2.51 and 1 at 2.60 Å) and 3 Ag (2 at 2.95 and 1 at 2.96 Å)", "As1": "3 O (2 at 1.79 and 1 at 1.82 Å) [AsO₃ trigonal pyramid]", "As2": "1 O at 1.82 Å and 2 S at 2.26 and 2.28 Å [AsOS₂ trigonal pyramid]", "O1 and O2": "2 As at 1.79 to 1.82 Å (124 to 128° apart)", "S1 and S2": "1 As at 2.26 to 2.28 Å and 3 Ag at 2.46 to 2.60 Å"}, "lowest_mixture_of_other_formulas": [{"formula": "Ag3AsS3", "space_group": "C2/c", "share_of_atoms": 0.583, "formation_energy_eV_per_atom": -0.17, "structure_is_from": "the Materials Project"}, {"formula": "As2O3", "space_group": "P2_1/c", "share_of_atoms": 0.417, "formation_energy_eV_per_atom": -1.265, "structure_is_from": "the Materials Project"}], "energy_above_that_mixture_meV_per_atom": 46}, "notes_on_the_results": {"notes": ["DFT reaches this structure both by itself and after a learned potential has taken the relaxation's first steps. No distortion of lower symmetry was looked for, except any that an order of spins or orbitals brings, so the crystal may be unstable against one.", "Through its 3 S, each Ag shares corners with 6 Ag (Ag–S–Ag 71 to 137°) and 3 As. Through its 3 O, As1 shares corners with 3 As (As–O–As 124 to 128°). Through its 1 O and 2 S, As2 shares corners with 6 Ag and 1 As (As–O–As 128°).", "The formation energy is relative to fcc Ag, black As (not its usual form), O₂ molecules and orthorhombic S₈.", "No moments survive from a start with parallel spins.", "The band gap is indirect, from a point near k = (0.04, 0, −0.14) to the zone-boundary point k = (0, 0, 0.5). At their nearest, the two edges' k-points lie 0.21 Å⁻¹ apart. The least direct gap lies at a point near k = (0.02, 0, −0.43). Here k is in the reciprocal axes of the conventional cell."]}, "run_times": {"relaxation_and_ground_state": ["The learned potential PET-MAD, first guess at the structure, which DFT may not use (16 atoms): 14 s on 4 vCPUs (Intel Xeon).", "r²SCAN single point, 2 runs (16 atoms, spin-polarised): 33 s (32 k-points) and 35 s (36 k-points) on 4 vCPUs (AMD EPYC).", "r²SCAN single point (16 atoms, 120 k-points): 16 s on 16 vCPUs (AMD EPYC).", "r²SCAN relaxation (16 atoms, 36 k-points, 9 steps): 25 s on 16 vCPUs (AMD EPYC).", "r²SCAN relaxation (16 atoms, 18 k-points, 9 steps): 34 s on 4 vCPUs (AMD EPYC).", "r²SCAN single point with band energies, 2 runs (16 atoms, 32 k-points): 12 s (bands at 89 k-points) and 13 s (bands at 40 k-points) on 16 vCPUs (AMD EPYC).", "r²SCAN single point with band energies, 2 runs (16 atoms, 32 k-points): 20 s (bands at 10 k-points) and 31 s (bands at 23 k-points) on 4 vCPUs (AMD EPYC).", "Together these used 29 vCPU-minutes."]}}